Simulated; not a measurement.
{"formula": "Li2EuGeO4", "space_group": "I-42m", "property": "magnetic ground state among collinear orders", "method": {"name": "r²SCAN", "program": "dft", "known_error": "On compounds whose moments are Eu's in our tests, it told rightly whether a magnet has a net moment or is an antiferromagnet in 40 of 65, gave a net moment to 25 of the 51 antiferromagnets, and gave moments to all 6 that have no magnetic order. Its competing phases and elements may have used any of our builds. Put on one zero, their energies agreed within 0.13 meV per atom in nine of ten, but about one magnetic run in fifty ended in another state."}, "notes": ["The moments are spins alone, and a site's is that within a sphere whose radius is about 0.4 of its atom's shortest bond.", "r²SCAN can make the volume of a compound of divalent Eu 5% too small.", "r²SCAN puts europium's filled 4f states too high, so the real gap may be much wider than r²SCAN's."], "caution": "Some of these results are doubtful; see the notes after them.", "structure": {"cell": {"a": 5.243, "c": 6.777}, "sites": [["Li", "4d", 0, 0.5, 0.25], ["Eu", "2a", 0, 0, 0], ["Ge", "2b", 0, 0, 0.5], ["O", "8i", 0.1939, 0.1939, 0.3485]], "relaxed_in": "r²SCAN", "starting_structure": "a calculated one, made by putting other elements into a structure from the Materials Project or the Crystallography Open Database and relaxing it with the learned potential PET-OMat"}, "values": {"magnetic_order": "ferromagnetic", "kind_of_order_is_decided_in_this_method": true, "net_moment_μB_per_formula_unit": 7.0, "magnetisation_T": 0.88, "site_moments_μB": {"Eu": 6.74}, "list_of_orders": [{"order": "parallel spins", "energy_meV_per_magnetic_atom": 0}, {"order": "spins opposed in half of the Eu–Eu pairs at 5.02 Å, half at 5.24 Å and all at 6.78 Å", "energy_meV_per_magnetic_atom": 1.4}, {"order": "spins opposed in half of the Eu–Eu pairs at 5.02 Å, none at 5.24 Å and all at 6.78 Å", "energy_meV_per_magnetic_atom": 1.4}, {"order": "spins opposed in half of the Eu–Eu pairs at 5.02 Å, all at 5.24 Å and all at 6.78 Å", "energy_meV_per_magnetic_atom": 1.5}, {"order": "spins opposed in all of the Eu–Eu pairs at 5.02 Å, none at 5.24 Å and none at 6.78 Å", "energy_meV_per_magnetic_atom": 2.6}]}, "ground_state": {"method": "r²SCAN", "program": "dft", "energy_above_hull_meV_per_atom": 27}, "notes_on_the_results": {"notes": ["By their coarse meshes of k-points, the list's energies can be several meV off.", "Going by its formulas, the lowest mixture of competing phases holds more trivalent Eu than the crystal does. r²SCAN binds that ion too weakly, and so puts the crystal too low against that mixture.", "The pairs that O bridges at over 140° are Eu–O–Eu at 5.02 Å (146°).", "This is the lowest state found from six collinear starts. The list's distances and energies, per Eu, are from rougher runs with fewer k-points, on the structure relaxed from parallel spins. With the full k-points, and relaxed only where that promised a gain, the best other state lies 1.4 meV per Eu higher. The list leaves out further states, from +1.5 up."]}}